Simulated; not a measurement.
{"formula": "Zr3NiIr2Ga3", "space_group": "P-62m", "property": "relaxed structure and formation energy", "method": {"name": "r²SCAN", "program": "dft", "known_error": "On alloys and other crystals with few anions or none in our tests, it missed measured formation enthalpies by 0.05 eV per atom and volumes by 1.5% on average. Its competing phases and elements may have used any of our builds. Put on one zero, their energies agreed within 0.13 meV per atom in nine of ten, but about one magnetic run in fifty ended in another state."}, "notes": ["A learned potential took the relaxation's first steps, and DFT finished it. No distortion of lower symmetry was looked for, except any that an order of spins or orbitals brings, so the crystal may be unstable against one.", "The values with spin–orbit coupling rest on a further run, with no atom moved. All the others leave it out.", "The hull is built from a list of measured and predicted phases of these elements, in the same method. Most of those were relaxed by a learned potential and then loosely by DFT, which in a few left the potential's cell as it was.", "In our tests the cohesive energies of 22 transition metals missed by 0.4 eV per atom on average, and a compound carries its elements' errors in proportion.", "The states at the Fermi level are averaged over about 0.1 eV.", "Our list of phases has no other structure of this formula, so none was compared."], "structure": {"cell": {"a": 7.26, "c": 3.271}, "sites": [["Zr", "3f", 0.3911, 0, 0], ["Ni", "1a", 0, 0, 0], ["Ir", "2d", "1/3", "2/3", 0.5], ["Ga", "3g", 0.7395, 0, 0.5]], "relaxed_in": "r²SCAN", "before_relaxation": {"source": "a calculated one from the Open Quantum Materials Database", "space_group": "P-62m", "cell": {"a": 7.166, "c": 3.444}, "sites": [["Zr", "3f", 0.3998, 0, 0], ["Ni", "1a", 0, 0, 0], ["Ir", "2d", "1/3", "2/3", 0.5], ["Ga", "3g", 0.7462, 0, 0.5]]}}, "values": {"formation_energy_eV_per_atom": -0.867, "energy_above_hull_meV_per_atom": 0, "cohesive_energy_eV_per_atom": 5.81, "band_gap_eV": 0.0, "states_at_fermi_level_per_eV_per_atom": 0.37, "unenhanced_sommerfeld_coefficient_mJ_per_K2_per_mol_of_atoms": 0.87, "density_g_per_cm3": 10.3, "volume_Å3_per_atom": 16.59, "magnetic_order": "none", "formation_energy_with_spin_orbit_eV_per_atom": -0.865, "band_gap_with_spin_orbit_eV": 0.0, "states_at_fermi_level_with_spin_orbit_per_eV_per_atom": 0.34, "dimensions_of_bonding": 3, "is_polar": false, "nearest_neighbours_Å": {"Ni–Ga": 2.5, "Ir–Ga": 2.72, "Zr–Ir": 2.77}, "neighbours": {"Zr": "4 Ir at 2.77 Å, 1 Ni at 2.84 Å, 6 Ga (4 at 2.99 and 2 at 3.01 Å) and 2 Zr at 3.27 Å", "Ni": "6 Ga at 2.50 Å and 3 Zr at 2.84 Å", "Ir": "3 Ga at 2.72 Å, 6 Zr at 2.77 Å and 2 Ir at 3.27 Å", "Ga": "2 Ni at 2.50 Å, 2 Ir at 2.72 Å and 6 Zr (4 at 2.99 and 2 at 3.01 Å)"}, "shortest_distances_of_other_pairs_Å": {"Ni–Ni": 3.27, "Ga–Ga": 3.27}, "lowest_mixture_of_other_formulas": [{"formula": "ZrIrGa", "space_group": "P-62m", "share_of_atoms": 0.667, "formation_energy_eV_per_atom": -0.932, "structure_is_by_analogy": true}, {"formula": "ZrNiGa", "space_group": "P-62m", "share_of_atoms": 0.333, "formation_energy_eV_per_atom": -0.691, "structure_is_from": "the Materials Project"}], "energy_above_that_mixture_meV_per_atom": -15}, "notes_on_the_results": {"notes": ["The formation energy is relative to ω-Zr (lower in r²SCAN than its usual form), ferromagnetic fcc Ni, fcc Ir and α-Ga.", "The relaxed crystal is itself among the listed phases, one from OQMD.", "No lower state came from starting with parallel or opposed spins."]}, "run_times": {"relaxation_and_ground_state": ["The learned potential PET-OMat, first guess at the structure, which DFT may not use (9 atoms): 8 s on 4 vCPUs (AMD EPYC).", "r²SCAN single point, 11 runs: from 11 s (9 atoms, 300 k-points, light settings) to 53 s (18 atoms, 150 k-points, spin-polarised, light settings) on 4 vCPUs (AMD EPYC), summing to 4.2 min.", "r²SCAN single point (18 atoms, 198 k-points, spin-polarised, light settings): 35 s on 16 vCPUs (AMD EPYC).", "r²SCAN relaxation (9 atoms, 275 k-points, 5 steps): 20 s on 4 vCPUs (AMD EPYC).", "r²SCAN single point with band energies (9 atoms, 432 k-points, bands at 144 k-points): 12 s on 16 vCPUs (AMD EPYC).", "r²SCAN single point with density of states (9 atoms, 144 k-points, 1,152-point k-mesh for the density of states): 19 s on 4 vCPUs (AMD EPYC).", "r²SCAN+SOC single point with density of states (9 atoms, 144 k-points, 1,152-point k-mesh for the density of states): 21 s on 16 vCPUs (AMD EPYC).", "Together these used 38 vCPU-minutes."]}}